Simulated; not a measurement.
{"formula": "MoRh2Ir", "space_group": "Amm2", "property": "Bader charges", "method": {"name": "r²SCAN, with Bader's analysis of the density", "program": "our DFT code", "known_error": "In our tests on over 100 crystals, our DFT code's and VASP's mean charges of an element differed by 0.01 e in the median, and by about 0.3 e at most, in perchlorates, where our DFT code's match a calculation with all the electrons."}, "notes": ["A Bader charge is not an oxidation state: in a salt it's usually smaller, and in an alloy it also counts how the atoms share the space.", "Our own script averages the atoms' charges, and gives any maximum of the density on a bond between two like atoms of a non-metal or metalloid to those atoms.", "Electrons between the atoms, as in an electride, count as an atom's unless the density has a maximum there.", "The values leave out spin–orbit coupling."], "values": {"mean_charges_e": {"Mo": 1.1, "Rh": -0.28, "Ir": -0.54}, "mean_basin_volumes_Å3": {"Mo": 12.2, "Rh": 14.2, "Ir": 16.0}}, "structure": {"cell": {"a": 4.356, "b": 5.48, "c": 9.468}, "sites": [["Mo", "2a", 0, 0, 0], ["Mo", "2b", 0.5, 0, 0.3318], ["Rh", "2a", 0, 0, 0.5002], ["Rh", "2b", 0.5, 0, 0.8325], ["Rh", "4d", 0, 0.2499, 0.2506], ["Ir", "4e", 0.5, 0.2485, 0.5828]], "relaxed_in": "r²SCAN", "starting_structure": "a calculated one from the Open Quantum Materials Database"}, "ground_state": {"method": "r²SCAN", "program": "our DFT code", "energy_above_hull_meV_per_atom": 0, "magnetic_order": "none"}, "run_times": {"this_property": ["Our DFT code, r²SCAN single point with Bader charges (8 atoms, 864 k-points): 66 s on 4 vCPUs (AMD EPYC)."]}}